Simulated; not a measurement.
{"fragment": "CHCHCHC", "formula": "C4H3", "face": "Mo₃Si(110)", "about": "Part of a network of reactions for the thermal atomic layer deposition of Mo3Si on itself. The slab was cut from the crystal at rev-vdW-DF2's lattice (a = 4.891 Å), and is 6.7 Å thick, with its lowest 44% of atoms held and Si outermost. In rev-vdW-DF2 it had the lowest surface energy of 15 endings of 5 low-index faces that aren't polar, each in its smallest cell, at chemical potentials midway between those of the film's equilibria with its two neighbouring solids. In rev-vdW-DF2's tests of this slab with Cl, CO and an adatom, a finer k-mesh than the energies' moved an energy of adsorption by up to 0.008 eV (0.5%), a wider cell (where the site was the same) by 0.005 eV (0.3%), and more held layers by 0.05 eV (3.1%), where the percentages are of those energies' mean size.", "method": "Plane-wave PAW DFT. rev-vdW-DF2 made the structures and vibrations, from starts that learned potentials proposed, and r²SCAN+rVV10, optB88-vdW and RPBE are single points on those structures. optB88-vdW is close kin to rev-vdW-DF2, so their agreement shows little, and RPBE has no dispersion, so it binds large fragments too weakly. A star marks what is adsorbed. Each fragment is alone in its cell on a clean face, where a film that grows is crowded and rough. Energies are electronic, with no zero-point energy unless they say so. The slab is Mo48Si24, with its lowest 32 atoms held, in a cell of 1.35 nm² by 22.5 Å, with a dipole correction. Its k-mesh is 2×2 shifted for structures and 3×3 shifted for energies, which are extrapolated from a Gaussian smearing of 0.2 eV. Each energy had a search for lower electronic states. rev-vdW-DF2's also tested for a magnet, and the other methods have spin only where it found one. Free molecules and solids were relaxed in rev-vdW-DF2 too, in cells and meshes of their own, and each method has one cutoff for them and the slab. Atoms count as bonded within 1.22 times the sum of their covalent radii plus 0.1 Å, and hollows of different stacking aren't told apart. Wavenumbers are with the slab held still, so by the reduced mass the stretch of a bond to one of its atoms is too low, by up to about half where that atom is much the lighter.", "search": "The learned potential PET-MAD relaxed 112 starts, which were made by docking it at random sites. It then tried 64 changes to the lowest. Another learned potential relaxed 144 more starts. DFT relaxed 2 of the proposed structures.", "known_errors": ["Against 9 binding energies of H, O and small molecules on Ru, Rh and Ir, derived from measurements, the mean absolute error was 0.33 eV (29% of the mean size) in rev-vdW-DF2, 0.49 (43%) in r²SCAN+rVV10, 0.33 (29%) in optB88-vdW and 0.29 (25%) in RPBE. In rev-vdW-DF2, all of them were too strong. RPBE's error is mostly that of NH₃ and two alkanes, which it binds too weakly or not at all. In rev-vdW-DF2, 7 differences between them of over 0.2 eV (0.61 on average) were 25% off, and 100% had the right sign. So rev-vdW-DF2 missed our pass mark (0.2 eV and 25%, with differences under 50% off and 85% right in sign). Trends between faces are barely tested. No measured case had a halogen, a precursor or a large ligand, or was on Mo or a compound.", "A random 75 early fragments were searched again, about three times as hard and from another seed. In rev-vdW-DF2 that found a state over 0.1 eV lower (3% of a mean formation energy) in 6 of them, by at most 0.8 eV. The larger ones among them had had about 50 to 65 starts on PET-MAD, where later ones have 112."], "first_starts_that_became_something_else_on_PET-MAD": {"CHCHCCH*": 5, "cyclo[CCHCHCH]*": 2, "CHCCHC* + H*": 1}, "formation_energy_eV": {"reaction": "4 CH4(g) → CHCHCHC* + 6.5 H2(g)", "rev-vdW-DF2": 4.35, "r²SCAN+rVV10": 4.98, "optB88-vdW": 4.36, "RPBE": 5.71, "range": "1.36 eV, 28% of their mean size (0.63 eV without RPBE)", "signs": "agree"}, "in_rev-vdW-DF2": {"bonded": "C to 2 Mo and 1 Si; C to 1 Mo; C to 1 Mo and 1 Si", "bonds_to_the_slab_Å": {"C1–Si(s)": [1.88], "C1–Mo(s)": [2.15, 2.2], "C2–Mo(s)": [2.31], "C6–Si(s)": [1.86], "C6–Mo(s)": [2.34]}, "own_bonds_Å": {"C1–C2": 1.44, "C2–H3": 1.1, "C2–C4": 1.43, "C4–H5": 1.1, "C4–C6": 1.42, "C6–H7": 1.1}, "bader_charge_e": -2.12, "bader_charges_e": {"C1": -1.17, "C2": -0.14, "H3": 0.04, "C4": -0.04, "H5": 0.05, "C6": -0.91, "H7": 0.05}, "work_function_eV": {"clean": 4.7, "with_it": 4.43}, "d_band_centre_of_the_bonded_atoms_when_clean_eV": -0.28, "largest_move_of_a_slab_atom_Å": 0.29, "wavenumbers_cm-1": "127 212 272 316 394 458 489 583 657 759 804 909 961 1094 1198 1256 1363 1400 2998 3016 3030", "poses_and_their_eV_above_it_on_the_structures_mesh": [["C to 2 Mo and 1 Si; C to 1 Mo; C to 1 Mo and 1 Si", 0.0], ["C to 2 Mo and 1 Si; C to 1 Mo (×2); C to 1 Mo and 1 Si", 0.12]], "structure_Å": "C1 0.00 0.00 0.93; C2 1.12 -0.41 1.72; H3 1.67 0.36 2.29; C4 1.58 -1.74 1.95; H5 2.38 -1.84 2.70; C6 1.09 -2.94 1.38; H7 1.20 -3.86 1.96; Mo(s) -1.48 -0.62 -0.51; Mo(s) 1.62 -0.32 -0.53; Si(s) -0.12 1.66 0.05; Mo(s) 2.35 -3.43 -0.54; Si(s) -0.18 -2.78 0.02"}, "run_times": ["a search for a fragment's poses with the learned potential PET-MAD (79 atoms): 393 s on 16 vCPUs (AMD EPYC).", "relaxations with a learned potential, and not DFT (79 atoms): 19 s on one shared H100.", "rev-vdW-DF2 relaxation of a slab, 3 runs (72 to 79 atoms): 31 to 161 s each on 16 vCPUs (AMD EPYC, Intel Xeon).", "rev-vdW-DF2 single point on a slab, with a search for lower electronic states, 3 runs (72 to 79 atoms): 19 to 259 s each on 16 vCPUs (AMD EPYC).", "r²SCAN+rVV10 single point on a slab, with a search for lower electronic states, 2 runs (72 to 79 atoms): 95 to 125 s each on 16 vCPUs (AMD EPYC).", "optB88-vdW single point on a slab, with a search for lower electronic states, 2 runs (72 to 79 atoms): 30 to 73 s each on 16 vCPUs (AMD EPYC).", "RPBE single point on a slab, with a search for lower electronic states, 2 runs (72 to 79 atoms): 39 to 45 s each on 16 vCPUs (AMD EPYC).", "rev-vdW-DF2 force constants of an adsorbate by finite differences in the DFT code, 2 runs (79 atoms): 276 to 485 s each on 16 vCPUs (AMD EPYC, Intel Xeon)."]}